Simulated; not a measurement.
{"formula": "GaAl3N4", "space_group": "P-43m", "property": "refractive index and optical absorption", "method": {"name": "r²SCAN by independent particles, moved to HSE06's gap, without excitons, local fields, phonons or spin–orbit coupling", "program": "dft", "known_error": "In our tests on 54 crystals with direct gaps over 1.2 eV, it missed the refractive index measured below the gap by 3% on average, while Abbe numbers were about a quarter too high, and absorption near the edge was often only half the measured."}, "notes": ["The remaining notes are on the crystal's structure and ground state.", "The gap in r²SCAN is typically 20 to 30% too narrow, by our tests."], "caution": "The crystal's structure or ground state is in some doubt; see the notes after the results.", "values": {"refractive_index_at_long_wavelengths": 2.07, "electronic_permittivity": 4.3, "refractive_index_at_589_nm": 2.12, "abbe_number": 36, "onset_of_direct_absorption_at_1_per_μm_eV": 4.67, "onset_above_band_gap_eV": 0.04, "onset_of_direct_absorption_at_10_per_μm_eV": 5.39, "direct_absorption_at_589_nm_per_μm": 0, "efficiency_of_an_ideal_solar_cell_0.5_μm_thick_by_direct_absorption_percent": 0.0}, "structure": {"cell": {"a": 4.401}, "sites": [["Ga", "1a", 0, 0, 0], ["Al", "3c", 0, 0.5, 0.5], ["N", "4e", 0.2555, 0.2555, 0.2555]], "relaxed_in": "r²SCAN", "starting_structure": "a calculated one from the Open Quantum Materials Database"}, "ground_state": {"method": "r²SCAN", "program": "dft", "energy_above_hull_meV_per_atom": 20, "magnetic_order": "none"}, "notes_on_the_results": {"notes": ["Every transition is moved up by 0.62 eV, which makes the least direct gap 4.63 eV, as in HSE06. That is also its band gap.", "The transition across r²SCAN's least direct gap, at Γ, is weak: its Kane energy 2|p|²/m is 0.15 eV, as a mean over polarisations. Several states lie at each end, and the Kane energy is summed over those at one end. The first transition at that point whose mean Kane energy is 1 eV or more lies 0.08 eV higher.", "Up to 12 eV, the mean ε₂, smoothed, has peaks of 8.2 at 8.1 eV, 6.8 at 9.3 eV and 6.6 at 11.3 eV.", "The onsets share the error of HSE06's gap. In our tests on crystals other than halides to which it gave 4 to 6 eV, HSE06 missed 14 measured band gaps by 0.4 eV on average, nearly always too narrow, and 28 edges of absorption by as much, either way.", "The remaining notes are on the crystal's structure and ground state.", "Another structure of this formula, one from Alexandria in space group Pmn2_1, lies 18 meV per atom below the crystal."]}, "run_times": {"this_property": ["HSE06 single point with band energies (8 atoms, 54 k-points, bands at 1 k-point): 7 s on 16 vCPUs (AMD EPYC).", "r²SCAN single point with independent-particle optics, 2 runs (8 atoms, 256 k-points): 4 s (1 k-point for the optics, 14 empty bands) and 12 s (21 empty bands) on 4 vCPUs (AMD EPYC).", "Together these used 2.9 vCPU-minutes."]}}